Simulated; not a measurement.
{"formula": "V4AlGeC2", "space_group": "P-6m2", "property": "Bader charges", "method": {"name": "r²SCAN, with Bader's analysis of the density", "program": "our DFT code", "known_error": "In our tests on over 100 crystals, our DFT code's and VASP's mean charges of an element differed by 0.01 e in the median, and by about 0.3 e at most, in perchlorates, where our DFT code's match a calculation with all the electrons."}, "notes": ["Sites are numbered by element in the order of the structure's list, and are given only where an element's atoms differ by 0.05 e or more.", "A Bader charge is not an oxidation state: in a salt it's usually smaller, and in an alloy it also counts how the atoms share the space.", "Our own script averages the atoms' charges, and gives any maximum of the density on a bond between two like atoms of a non-metal or metalloid to those atoms.", "Electrons between the atoms, as in an electride, count as an atom's unless the density has a maximum there."], "structure": {"cell": {"a": 2.94, "c": 12.59}, "sites": [["V", "2g", 0, 0, 0.3433], ["V", "2h", "1/3", "2/3", 0.1696], ["Al", "1a", 0, 0, 0], ["Ge", "1d", "1/3", "2/3", 0.5], ["C", "2i", "2/3", "1/3", 0.2556]], "relaxed_in": "r²SCAN", "starting_structure": "a calculated one, made by putting other elements into a structure from the Materials Project or the Crystallography Open Database and relaxing it with the learned potential PET-OMat"}, "values": {"mean_charges_e": {"V": 1.16, "Al": -0.29, "Ge": -0.78, "C": -1.78}, "charges_of_unlike_sites_e": {"V1": 1.27, "V2": 1.04}, "mean_basin_volumes_Å3": {"V": 9.6, "Al": 17.0, "Ge": 17.8, "C": 10.6}}, "ground_state": {"method": "r²SCAN", "program": "our DFT code", "energy_above_hull_meV_per_atom": 4, "magnetic_order": "none"}, "run_times": {"this_property": ["Our DFT code, r²SCAN single point with Bader charges (8 atoms, 1,156 k-points): 23 s on 4 vCPUs (AMD EPYC)."]}}